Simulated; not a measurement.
{"formula": "MnIrGe2", "space_group": "C2/m", "property": "plasma frequency and Fermi velocity", "method": {"name": "r²SCAN", "program": "The DFT code and BoltzTraP2 26.3.1", "known_error": "In our tests on 28 metals, its plasma frequencies missed the measured ones by 13% in the median and were mostly too high, most of all in the magnets Fe and FeSn, at 1.7 and 2.6 times the measured."}, "notes": ["BoltzTraP2 interpolated the bands from 1171 irreducible k-points. The sums over the Fermi surface are at 300 K, without spin–orbit coupling, averaged over magnetic domains. The plasma frequency is Drude's, unscreened. All electrons are taken to have one mean free path λ, which isn't calculated. Correlations that make electrons heavier are left out.", "These are the figures of the magnetic order that is given, and can change much with that order.", "The remaining notes are on the crystal's structure and ground state.", "r²SCAN can give a metal moments that are too large, or that the real one lacks, and can choose the wrong order."], "structure": {"cell": {"a": 12.227, "b": 4.016, "c": 5.138, "beta": 98.54}, "sites": [["Mn", "2a", 0, 0, 0], ["Mn", "2c", 0, 0, 0.5], ["Ir", "4i", 0.1899, 0, 0.3132], ["Ge", "4i", 0.1909, 0, 0.8124], ["Ge", "4i", 0.4404, 0, 0.7322]], "relaxed_in": "r²SCAN", "starting_structure": "a calculated one from the Alexandria database"}, "values": {"plasma_frequency_eV": 2.75, "rms_fermi_velocity_1e5_m_per_s": 3.35, "resistivity_times_mean_free_path_1e-16_ohm_m2": 23.2, "lowest_plasma_frequency_eV": 1.97, "highest_plasma_frequency_eV": 3.41, "resistivity_times_mean_free_path_along_best_axis_1e-16_ohm_m2": 15.1, "resistivity_times_mean_free_path_along_worst_axis_1e-16_ohm_m2": 43.8}, "ground_state": {"method": "r²SCAN", "program": "dft", "energy_above_hull_meV_per_atom": 127, "magnetic_order": "antiferromagnetic"}, "notes_on_the_results": {"notes": ["The plasma frequency is 3.41 eV at 5° from c, 2.67 along b and 1.97 at 5° from the normal to the bc plane, with a root mean square of 2.75. On their own k-mesh, these sums have 0.40 states per eV and atom at the Fermi level.", "The resistivity times λ is 15.1 × 10⁻¹⁶ Ω m² at 3° from c, 24.8 along b and 43.8 at 3° from the normal to the bc plane, with a harmonic mean of 23.2."]}, "run_times": {"this_property": ["r²SCAN single point with band energies, 7 runs (16 atoms, 384 k-points, spin-polarised): from 69 s (bands at 391 k-points) to 2.0 min (bands at 320 k-points) on 16 vCPUs (AMD EPYC), summing to 12 min.", "BoltzTraP2, band interpolation and Boltzmann transport, 3 runs (16 atoms, 14 bands): from 5 s (152 irreducible k-points) to 11 s (1,171 irreducible k-points) on 4 vCPUs (AMD EPYC), summing to 21 s.", "Together these used 3.1 vCPU-hours."]}}